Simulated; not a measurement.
{"formula": "Ca2HfH8", "space_group": "Imm2", "property": "refractive index and optical absorption", "method": {"name": "r²SCAN by independent particles, moved to HSE06's gap, without excitons, local fields, phonons or spin–orbit coupling", "program": "dft", "known_error": "In our tests on 54 crystals with direct gaps over 1.2 eV, it missed the refractive index measured below the gap by 3% on average, while Abbe numbers were about a quarter too high, and absorption near the edge was often only half the measured."}, "notes": ["The onsets share the error of HSE06's gap. In our tests on 150 semiconductors to which it gave 1 to 4 eV, HSE06 missed the measured gap by 0.3 eV on average, and was up to about 1 eV too narrow in ionic ones.", "Coordinates of k are in the reciprocal axes of the conventional cell.", "The remaining notes are on the crystal's structure and ground state.", "The gap in r²SCAN is typically 20 to 30% too narrow, by our tests."], "structure": {"cell": {"a": 5.209, "b": 10.381, "c": 3.839}, "sites": [["Ca", "4d", 0, 0.3253, 0], ["Hf", "2a", 0, 0, 0.1294], ["H", "4c", 0.2518, 0, 0.4851], ["H", "4d", 0, 0.1567, 0.4264], ["H", "8e", 0.244, 0.3663, 0.4963]], "relaxed_in": "r²SCAN", "starting_structure": "a guess, made by putting other elements into another crystal's structure, and relaxing or resizing it with learned potentials"}, "values": {"refractive_index_at_long_wavelengths": 2.24, "electronic_permittivity": 5.04, "refractive_index_at_589_nm": 2.36, "refractive_index_at_589_nm_by_polarisation": {"along a": 2.32, "along b": 2.42, "along c": 2.34}, "birefringence_at_long_wavelengths": 0.078, "birefringence_at_589_nm": 0.101, "abbe_number": 14, "onset_of_direct_absorption_at_1_per_μm_eV": 3.51, "onset_above_band_gap_eV": 0.18, "onset_of_direct_absorption_at_10_per_μm_eV": 3.83, "direct_absorption_at_589_nm_per_μm": 0, "efficiency_of_an_ideal_solar_cell_0.5_μm_thick_by_direct_absorption_percent": 1.1}, "ground_state": {"method": "r²SCAN", "program": "dft", "energy_above_hull_meV_per_atom": 0, "magnetic_order": "none"}, "notes_on_the_results": {"notes": ["Every transition is moved up by 0.55 eV, which makes the least direct gap 3.51 eV, as in HSE06. The band gap in HSE06 is 3.33 eV, and without phonons nothing is absorbed between the two.", "The transition across r²SCAN's least direct gap, at the zone-boundary point k = (0, 1, 0), is allowed: its Kane energy 2|p|²/m is 1.43 eV, as a mean over polarisations (0.00 along a, 4.3 along b and 0.00 along c).", "Some polarisation reaches 1 per μm at 3.51 eV, and at 3.78 eV all of them do, a spread of 0.28 eV. By axis, it is first reached at 3.78 eV along a, 3.51 eV along b and 3.62 eV along c.", "Up to 11 eV, the mean ε₂, smoothed by 0.1 eV, has peaks of 6.2 at 4.7 eV and 7.5 at 5.9 eV."]}, "run_times": {"this_property": ["HSE06 single point with band energies (11 atoms, 135 k-points, bands at 8 k-points): 26 s on 16 vCPUs (Intel Xeon).", "r²SCAN single point with independent-particle optics (11 atoms, 160 k-points, 80-point k-mesh for the optics, 69 bands, k·p interpolation between the k-points): 37 s on 4 vCPUs (Intel Xeon).", "r²SCAN single point with independent-particle optics (11 atoms, 160 k-points, 1 k-point for the optics, 31 empty bands): 17 s on 4 vCPUs (Intel Xeon).", "Together these used 11 vCPU-minutes."]}}